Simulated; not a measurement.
{"formula": "Y2RhZn", "space_group": "P4/mmm", "property": "plasma frequency and Fermi velocity", "method": {"name": "r²SCAN", "program": "The DFT code and BoltzTraP2 26.3.1", "known_error": "In our tests on 28 metals, its plasma frequencies missed the measured ones by 13% in the median and were mostly too high, most of all in the magnets Fe and FeSn, at 1.7 and 2.6 times the measured."}, "notes": ["BoltzTraP2 interpolated the bands from 392 irreducible k-points. The sums over the Fermi surface are at 300 K, without spin–orbit coupling. The plasma frequency is Drude's, unscreened. All electrons are taken to have one mean free path λ, which isn't calculated. Correlations that make electrons heavier are left out."], "values": {"plasma_frequency_eV": 5.19, "rms_fermi_velocity_1e5_m_per_s": 6.17, "resistivity_times_mean_free_path_1e-16_ohm_m2": 11.6, "lowest_plasma_frequency_eV": 4.59, "highest_plasma_frequency_eV": 5.47, "resistivity_times_mean_free_path_along_best_axis_1e-16_ohm_m2": 10.5, "resistivity_times_mean_free_path_along_worst_axis_1e-16_ohm_m2": 14.7}, "structure": {"cell": {"a": 3.483, "c": 7.018}, "sites": [["Y", "2g", 0, 0, 0.2375], ["Rh", "1c", 0.5, 0.5, 0], ["Zn", "1d", 0.5, 0.5, 0.5]], "relaxed_in": "r²SCAN", "starting_structure": "a calculated one from the Alexandria database"}, "ground_state": {"method": "r²SCAN", "program": "dft", "energy_above_hull_meV_per_atom": 20, "magnetic_order": "none"}, "notes_on_the_results": {"notes": ["The plasma frequency is 5.47 eV in the ab plane and 4.59 along c, with a root mean square of 5.19. On their own k-mesh, these sums have 0.58 states per eV and atom at the Fermi level.", "The resistivity times λ is 10.5 × 10⁻¹⁶ Ω m² in the ab plane and 14.7 along c, with a harmonic mean of 11.6.", "The remaining notes are on the crystal's structure and ground state.", "The crystal's relaxation began in space group Pmmm with 4 atoms in the primitive cell, and ended within 0.03 Å of the higher symmetry of space group P4/mmm.", "Another structure of this formula, one from Alexandria in space group P2_1/m, lies 11 meV per atom below the crystal."]}, "run_times": {"this_property": ["r²SCAN single point with band energies, 3 runs (4 atoms, 512 k-points): from 13 s (bands at 165 k-points) to 17 s (bands at 320 k-points) on 4 vCPUs, summing to 44 s.", "BoltzTraP2, band interpolation and Boltzmann transport, 2 runs (4 atoms, 4 bands): 7 s (165 irreducible k-points) and 8 s (392 irreducible k-points) on 4 vCPUs (AMD EPYC).", "Together these used 3.9 vCPU-minutes."]}}